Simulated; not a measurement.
{"formula": "Tl4PaU3O12", "space_group": "Im-3m", "property": "refractive index and optical absorption", "method": {"name": "r²SCAN+U by independent particles, moved to HSE06's gap, without excitons, local fields, phonons or spin–orbit coupling", "program": "dft", "known_error": "We have no test on magnets, and in our tests on 54 other crystals with direct gaps over 1.2 eV, it missed the refractive index measured below the gap by 3% on average."}, "notes": ["Spin–orbit coupling, which is left out, splits a partly filled f shell, and may change the gap and this spectrum markedly.", "The onsets share the error of HSE06's gap. We have no test on such magnets, and in our tests on four magnetic dioxides of actinides HSE06 missed the measured gap by 0.3 eV on average.", "The remaining notes are on the crystal's structure and ground state.", "Few compounds of Pa have been made, so a missing competing phase is likelier than usual.", "The ground state's moments on uranium are the spins alone, without the orbital moments that spin–orbit coupling brings. The real moments on uranium, and their order, may be quite different, or they may vanish.", "In our tests on UO₂, CeO₂ and CeF₃, the gap in r²SCAN+U was about 1 to 3 eV too narrow (against the measured gaps in Chen and Kaltsoyannis, J. Phys. Chem. C 126, 11426, 2022; Lukens et al., Chemical Science, 2023; and Itoh et al., Journal of Luminescence, 2009).", "With spin–orbit coupling a gap in r²SCAN+U is usually too narrow, so it needn't be nearer the real one than the gap without.", "r²SCAN+U can choose the wrong magnetic order, or give one to a crystal that really has none."], "caution": "The crystal's structure or ground state is in some doubt; see the notes after the results.", "structure": {"cell": {"a": 8.689}, "sites": [["Tl", "8c", 0.25, 0.25, 0.25], ["Pa", "2a", 0, 0, 0], ["U", "6b", 0, 0.5, 0.5], ["O", "12d", 0.25, 0, 0.5], ["O", "12e", 0.2514, 0, 0]], "relaxed_in": "r²SCAN+U (U = 1 eV on uranium)", "starting_structure": "a calculated one from the Alexandria database"}, "values": {"refractive_index_at_long_wavelengths": 2.27, "electronic_permittivity": 5.17, "refractive_index_at_589_nm": 2.34, "abbe_number": 25, "onset_of_direct_absorption_at_1_per_μm_eV": 3.84, "onset_above_band_gap_eV": 0.17, "onset_of_direct_absorption_at_10_per_μm_eV": 4.83, "direct_absorption_at_589_nm_per_μm": 0, "efficiency_of_an_ideal_solar_cell_0.5_μm_thick_by_direct_absorption_percent": 0.1}, "ground_state": {"method": "r²SCAN+U", "program": "dft", "energy_above_hull_meV_per_atom": 0, "magnetic_order": "antiferromagnetic"}, "notes_on_the_results": {"notes": ["Every transition is moved up by 1.28 eV, which makes the least direct gap 3.68 eV, as in HSE06. That is also its band gap, to within 0.02 eV. The calculated cell, of 40 atoms, is nearly 8 copies of a smaller one, whose bands it folds together, so the least direct gap here may be an indirect gap of that smaller cell.", "The transition across r²SCAN+U's least direct gap is forbidden or nearly so: its Kane energy 2|p|²/m is under 0.01 eV. The first transition at that point whose mean Kane energy is 1 eV or more lies 1.25 eV higher.", "Up to 11 eV, the mean ε₂, smoothed by 0.1 eV, has peaks of 6.2 at 5.8 eV and 10 at 7.3 eV.", "In a magnet one shift for all transitions is crude, and those within an ion's own shell, which colour many such crystals, are missing. With Tl, Pa and uranium, spin–orbit coupling could lower the edge by anything from almost nothing to about 1.2 eV, and no value from this spectrum is corrected for that. If p, d or f levels of Tl, Pa and uranium form a band edge, spin–orbit coupling mixes them, which can brighten a weak or forbidden transition, though not one that parity forbids. r²SCAN+U misplaces the f levels of Pa and uranium, so the transitions from or to them are unreliable.", "The remaining notes are on the crystal's structure and ground state.", "The ground state's band edges weren't searched for again with spin–orbit coupling, so its gap with that may be too wide."]}, "run_times": {"this_property": ["HSE06 single point with band energies, 2 runs (40 atoms, 3×3×3 k-mesh, bands at 3 k-points, spin-polarised): 5.8 to 8.8 min each on 32 vCPUs (Intel Xeon).", "PBEsol+U single point, 2 runs (40 atoms, 4 k-points, spin-polarised): 35 to 38 s each on 4 vCPUs (Intel Xeon).", "PBEsol+U search for the lowest filling of the orbitals (40 atoms, 4 k-points, spin-polarised, light settings): 53 s on 4 vCPUs (Intel Xeon).", "r²SCAN+U single point with independent-particle optics, 2 runs (40 atoms, 54 k-points, spin-polarised): 33 s (1 k-point for the optics, 156 empty bands) and 39 min (229 empty bands, k·p interpolation between the k-points) on 16 vCPUs (Intel Xeon).", "Together these used 18 vCPU-hours."]}}